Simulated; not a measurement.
{"formula": "AcMg3Bi3", "space_group": "R-3", "property": "electric field gradients and quadrupole couplings", "method": {"name": "r²SCAN+rVV10", "program": "dft", "known_error": "In our tests on 74 crystals, 83 quadrupole couplings of various elements lay typically 10% from the measured ones, and within 25% four times in five, though small ones can be far off."}, "notes": ["The gradients are for atoms at rest. Vzz is the tensor's principal value of largest size. A coupling is the size of eQVzz/h, for the isotope's tabulated quadrupole moment Q (Stone, IAEA, INDC(NDS)-0833, 2021, and for Bi arXiv:2503.19488). The gradients are calculated with harder PAW data than usual, which can change the gradients at elements other than Bi by about a tenth.", "Spin–orbit coupling is left out, which can move the gradients at and beside Bi. In our tests it moved some heavy elements' by next to nothing, and Bi's in Bi₂Se₃ by over half.", "The remaining notes are on the crystal's structure and ground state.", "Without spin–orbit coupling, the gap in r²SCAN+rVV10 of a compound of Pb, Bi or Po can be far wider than the real one, as it is in PbTe and Bi₂Te₃.", "With spin–orbit coupling a gap in r²SCAN+rVV10 is usually too narrow, so it needn't be nearer the real one than the gap without."], "structure": {"cell": {"a": 8.303, "c": 23.657}, "sites": [["Ac", "6c", 0, 0, 0.1664], ["Mg", "18f", 0.0019, 0.3356, 0.6247], ["Bi", "18f", 0.0012, 0.33, 0.4169]], "relaxed_in": "r²SCAN+rVV10", "starting_structure": "a calculated one from the Open Quantum Materials Database"}, "values": {"sites": {"Ac": {"Vzz_1e21_V_per_m2": -1.56, "asymmetry": 0.0}, "Mg": {"Vzz_1e21_V_per_m2": -0.37, "asymmetry": 0.13, "isotope": "25Mg", "quadrupole_coupling_size_MHz": 1.78, "highest_NQR_line_MHz": 0.532}, "Bi": {"Vzz_1e21_V_per_m2": 12.9, "asymmetry": 0.8, "Vzz_axis": "at 80° to its shortest bond (to Mg)", "isotope": "209Bi", "quadrupole_coupling_size_MHz": 132, "highest_NQR_line_MHz": 20.8}}}, "ground_state": {"method": "r²SCAN+rVV10", "program": "dft", "energy_above_hull_meV_per_atom": 0, "magnetic_order": "none"}, "notes_on_the_results": {"notes": ["By Löwdin's projections, Bi's p orbital along the axis of Vzz holds 1.47 electrons, and the two across it 1.49 each on average. These counts move charge from anions to cations, so they compare only between sites with like neighbours, and to about 0.03 electron. In our tests an imbalance of under 0.2 electron followed the gradient poorly."]}, "run_times": {"this_property": ["r²SCAN+rVV10 single point with electric field gradients (14 atoms, 98 k-points, 800 eV cutoff): 27 s on 16 vCPUs (Intel Xeon).", "r²SCAN+rVV10 single point (14 atoms, 98 k-points): 24 s on 16 vCPUs (Intel Xeon).", "Together these used 14 vCPU-minutes."]}}